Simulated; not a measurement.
{"formula": "SrRhAsO6", "space_group": "P312", "property": "magnetic ground state among collinear orders", "method": {"name": "r²SCAN", "program": "dft", "known_error": "On insulators without a U in our tests, it told rightly whether a magnet has a net moment or is an antiferromagnet in 124 of 135, missed measured ordered moments by 0.4 μB on average, and gave an order to 9 of 22 that really have none. Its competing phases and elements may have used one too. Put on one zero, their energies agreed within 0.13 meV per atom in nine of ten, but about one magnetic run in fifty ended in another state."}, "notes": ["The moments are spins alone, and a site's is that within a sphere whose radius is about 0.4 of its atom's shortest bond. That holds only a third to three quarters of a 4d or 5d ion's spin."], "caution": "Some of these results are doubtful; see the notes after them.", "structure": {"cell": {"a": 5.034, "c": 5.398}, "sites": [["Sr", "1a", 0, 0, 0], ["Rh", "1d", "1/3", "2/3", 0.5], ["As", "1f", "2/3", "1/3", 0.5], ["O", "6l", 0.3897, 0.0164, 0.3043]], "relaxed_in": "r²SCAN", "starting_structure": "a calculated one from the Alexandria database"}, "values": {"magnetic_order": "antiferromagnetic", "kind_of_order_is_decided_in_this_method": true, "net_moment_μB_per_formula_unit": 0.0, "site_moments_μB": {"Rh": [0.89, -0.89], "O": [0.13, -0.13]}, "list_of_orders": [{"order": "the ground state's order (spins opposed in none of the Rh–Rh pairs at 5.03 Å and all at 5.40 Å)", "energy_meV_per_magnetic_atom": -2.2}, {"order": "parallel spins", "energy_meV_per_magnetic_atom": 0}, {"order": "spins opposed in 2/3 of the Rh–Rh pairs at 5.03 Å and none at 5.40 Å", "energy_meV_per_magnetic_atom": 1.6}, {"order": "spins opposed in 2/3 of the Rh–Rh pairs at 5.03 Å and all at 5.40 Å", "energy_meV_per_magnetic_atom": 2.9}]}, "ground_state": {"method": "r²SCAN", "program": "dft", "energy_above_hull_meV_per_atom": 89}, "notes_on_the_results": {"notes": ["By their coarse meshes of k-points, the list's energies can be several meV off.", "Spins are parallel out to 5.03 Å, and opposed in all of the Rh–Rh pairs at 5.40 Å and in all at 7.38 Å. The spins form alternating (001) layers, 5.4 Å apart.", "This is the lowest state found from six collinear starts. The list's distances and energies, per Rh, are from rougher runs with fewer k-points, on the structure relaxed from parallel spins. With the full k-points, and relaxed only where that promised a gain, this state lies 2.1 meV per Rh below parallel spins. Relaxing this order promised next to no gain, so its structure is the one to which the parallel start relaxed. The list leaves out further states, from +3.7 up.", "Without a U, the gap in r²SCAN of a compound with moments on an open d shell can be several times too narrow.", "The ground state leaves out spin–orbit coupling, which is strong on Rh, and can change or remove the moments, and with them the order and any gap."]}}